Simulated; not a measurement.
{"formula": "TiO2", "space_group": "Pbca", "property": "point defect", "of": {"defect": "F on O's site", "site": ["O", "8c", 0.1829, 0.5103, 0.3511]}, "method": {"name": "HSE06 supercell at one k-point, with the atoms held where r²SCAN left them after a search in PBEsol, and corrected for its size", "program": "VASP 6.6.1, with our DFT code for the band gap and the permittivities, and pydefect 0.10.1 for the correction", "known_error": "Twenty donors' levels were 0.13 eV from measured ones on average, but the eight deeper than 0.1 eV were 0.3 off and the worst 1.2."}, "notes": ["Charges from +1 to −1 were calculated, in a supercell of 96 atoms whose images lie 10.7 Å apart. There, at one mean-value k-point, away from Γ, VASP relaxed nine defect structures with PBEsol, and then, with r²SCAN, the best at each charge that the defect held. A relaxation stops, often at its first step in the second functional, once it is predicted to gain under 4 meV more in the first or 8 meV in the second, and that gain is counted. One that runs out of steps may have up to 50 meV left. The size correction (after Kumagai and Oba) uses a static permittivity of 51 to 78 by axis. Of two sites it is on the one that is lowest at a charge of +1, by 0.04 eV in PBEsol. Its other charges were started only there, and on another site its levels may differ.", "Only the nearest neighbours are listed, so longer bonds may be left out.", "In such a compound of Ti, HSE06's gap may be too wide as well as too narrow, and the levels' depths err with it.", "The remaining notes are on the crystal's structure and ground state.", "The gap in r²SCAN is typically 20 to 30% too narrow, by our tests."], "caution": "Some of these results are doubtful; see the notes after them.", "values": {"host_band_gap_eV": 3.87, "stable_charges": [1, 0], "further_charges_may_be_stable": true, "transition_levels": [{"charges": "+1/0", "above_valence_band_eV": 3.73, "below_conduction_band_eV": 0.14}]}, "structure": {"cell": {"a": 5.135, "b": 9.189, "c": 5.454}, "sites": [["Ti", "8c", 0.1382, 0.129, 0.0944], ["O", "8c", 0.0353, 0.7302, 0.11], ["O", "8c", 0.1829, 0.5103, 0.3511]], "relaxed_in": "r²SCAN", "starting_structure": "a measured one from the Crystallography Open Database"}, "ground_state": {"method": "r²SCAN", "program": "our DFT code", "energy_above_hull_meV_per_atom": 0, "magnetic_order": "none"}, "notes_on_the_results": {"notes": ["VASP then ran HSE06 on two of the defect's structures and on the perfect cell, with the atoms held. Those are the states that were stable in r²SCAN or might become so, and the hybrid hasn't tested any other charge. The valence-band top is the perfect cell's highest level, moved by r²SCAN's step from its k-point to the true top, and the gap of 3.9 eV is HSE06's by our DFT code.", "As the Fermi level rises through the gap, the defect's charge goes from +1 to 0. (+1/0) lies 3.73 eV above the valence-band top and 0.14 eV below the conduction-band bottom. No negative state was found to be stable in the gap (but no starting structure put a second electron into the first one's distortion).", "Counting from the valence-band top, the study from r²SCAN's energies, in the same gap, has (+1/0) at 3.76 eV. That study's energy at a charge of 0 isn't plain r²SCAN's, whose self-interaction tends to spread a carrier. The trapped electron's energy is taken from its orbital, as calculated in the same structure without that carrier. Not all of that study's levels are settled.", "At a charge of +1, it has 3 Ti at 2.05 to 2.15 Å and 1 O at 2.48 Å, where O had 3 Ti at 1.86 to 2.00 Å and 1 O at 2.49 Å. At a charge of 0, with one unpaired electron and 56% of the atoms' spin on one Ti, it has 3 Ti at 2.06 to 2.13 Å and 2 O at 2.50 Å, where O had 3 Ti at 1.86 to 2.00 Å and 2 O at 2.49 to 2.53 Å.", "At a charge of −1 the extra electrons spread widely from each of the search's usual starting structures that settled in PBEsol, whose conduction band lies too low. So four distorted starting structures were relaxed again at a k-point where that band lies 0.29 eV higher. None gave a settled structure with those electrons localised in the gap. A DX centre isn't ruled out.", "Another form of this crystal is 5 meV per atom lower, so this one may be unstable to a distortion that this supercell can't hold."]}, "run_times": {"this_property": ["Our DFT code, r²SCAN single point (24 atoms, 36 k-points): 10 s on 4 vCPUs (AMD EPYC).", "Our DFT code, HSE06 single point with band energies (24 atoms, 54 k-points, bands at 1 k-point): 77 s on 16 vCPUs (AMD EPYC).", "Our DFT code, r²SCAN single point with band energies (24 atoms, 72 k-points, bands at 4 k-points): 15 s on 4 vCPUs (AMD EPYC).", "Our DFT code, r²SCAN DFPT Γ-point phonons, permittivity and Born charges with their ground state (24 atoms, 72 k-points, further k-points of its own for the field's response): 79 s on 16 vCPUs (AMD EPYC).", "pydefect, finite-size charge corrections, 15 runs: 2 to 3 s each on 4 vCPUs, summing to 38 s.", "Its runs, timed or not, include those on the perfect crystal, and the semilocal search for the defect's structures."]}}